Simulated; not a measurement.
{"step": "Si–H + H₂O → Si–OH + H₂", "site": "a dangling bond on Si, backed by one Ge, one O and one Si", "place": "0.4 Å into the Si₀.₅Ge₀.₅ from interface 4, the lower (001) face of Si₀.₅Ge₀.₅ under SiO₂", "stack": "HfO₂/SiO₂ on Si₀.₅Ge₀.₅(001)", "series": ["a molecule that takes the H off one passivated site (at H114, a dangling bond on Si, backed by one Ge, one O and one Si) in a stack of HfO₂/SiO₂ on Si₀.₅Ge₀.₅(001), by the molecule", "X–H + H₂O → X–OH + H₂ (X is the site's own atom), at the dangling bond that H114 leaves in a stack of HfO₂/SiO₂ on Si(001), and in stacks of the same bonding, by the channel's share of Ge"], "model": "The clean cell has 289 atoms and is 10.9 × 10.9 Å in the plane. It repeats 16 Å of Si₀.₅Ge₀.₅, 6 Å of amorphous SiO₂, 10 Å of amorphous HfO₂ and 6 Å of amorphous SiO₂, with no vacuum. The cell is a periodic stack of 16 Å of Si₀.₅Ge₀.₅(001), at Si's r²SCAN lattice in the plane, and 10 Å of amorphous HfO₂, of about 9.5 g/cm³, with 6 Å of amorphous SiO₂ between them on each side. The alloy is ordered, and its outermost plane on each face is all Si. The channel's two faces have 24 Si–O and 4 Si–H bonds, and 2 Si–Si between their own atoms. The film has just enough oxygen to close every shell. The learned potentials NEP89 and PET-MAD melted the film and cooled it over about 160 ps, with restraints that kept the faces' chosen bonds, the layers and a small dipole, and kept it from crystallising. It was chosen from several such quenches for a clean gap and a weak field in the channel, in r²SCAN, as HfO₂/SiO₂ on Si(001), whose elements were then changed. r²SCAN made and undid 12 defects in it, to let it settle, and relaxed its atoms and its period. A real interface has many local structures, and this is only one model.", "method": "Plane-wave PAW DFT in our DFT code, with waves that fade out about a cutoff of 510 eV and end at 561, the one k-point (¼, ¼, ¼) and 0.01 eV of Gaussian smearing. A model of springs sketched routes for this step, with its possible partners and the sides from which they meet. A learned potential followed those, and proposed 4 routes. The meta-GGA r²SCAN took a single point at each one's top, and relaxed the ends of each, with all atoms free in a fixed lattice. It ran a climbing-image nudged elastic band of five inner images on 3 of them, and the one with about the lowest top is given, with a preference for the named bonds and for low ends. The screened hybrid HSE06 then relaxed that route's ends and band again. The values in the double range-separated hybrid HISS are single points on HSE06's structures. The values in r²SCAN+rVV10 and the GGA RPBE are single points on r²SCAN's structures. The periodic images of each stage's fitted dipole are removed by this study's own model of layered dielectrics. Every functional's start, top and end were solved with a search for lower electronic states. This is one step at one site of one model, and another mechanism can be lower. The energies have no vibrations, tunnelling or temperature.", "known_errors": "Against 10 measured activation energies of H₂'s reaction with dangling bonds and of the H's loss, with zero-point terms, HSE06 was 0.35 eV off on average (16% of their size). That missed our marks, but beat predicting no change between like cases. The others' mean misses were: HISS 0.36 eV (17%), r²SCAN 0.39 eV (18%). At the Si and Ge of a channel, its barriers counted from H₂ in the gas were on average 0.33 eV too low (21%), and its energies to free an H atom 0.48 eV too high (18%). Some of the measured barriers count from H₂ dissolved in the oxide, which could move that first error by 0.1 eV (6%) either way. Those are all in Si, SiGe, SiC or SiO₂, and no other material's, passivant's or step's energy was checked. In 162 cases drawn at random, a wider search from another seed found a top over 0.1 eV lower in r²SCAN for 11, by up to 1.05 eV (65% of its barrier). In 124 cases, VASP's r²SCAN barrier on the same structures differed by 0.01 eV on average (0.9%).", "notes": ["In HSE06 the molecule starts bonded to Hf266, 1.16 eV under the separated parts, so the barrier from the start includes freeing it from there.", "In r²SCAN another route's end, with the products placed otherwise, lies 0.54 eV under this one's, so the barrier from there is that much higher."], "conventions": "The reaction energy is the end's less the start's. Each is this route's own local minimum, with the reactants or the products side by side, and their lowest form can lie well under it. Atoms keep their numbers in the clean stack, but for added ones and the site's own H, which follow those, and z runs across the layers. Each near atom is given in one periodic image, so a bond may cross the cell's edge. An IAO charge is an atom's charge in our DFT code's intrinsic atomic orbitals.", "bonds_in_HSE06": {"broken": ["Si4–H290", "Hf266–O291", "O291–H293"], "formed": ["Si4–O291", "H290–H293"]}, "barrier_eV": {"HSE06": 2.39, "HISS": 2.59, "r²SCAN": 2.39, "r²SCAN+rVV10": 2.41, "RPBE": 2.23}, "reverse_barrier_eV": {"HSE06": 1.41, "HISS": 1.56, "r²SCAN": 1.43, "r²SCAN+rVV10": 1.43, "RPBE": 1.3}, "reaction_energy_eV": {"HSE06": 0.98, "HISS": 1.03, "r²SCAN": 0.95, "r²SCAN+rVV10": 0.98, "RPBE": 0.93}, "eV over the neutral passivated site alone and H₂O in the gas": {"start": {"HSE06": -1.16, "HISS": -1.3, "r²SCAN": -1.36, "r²SCAN+rVV10": -1.58, "RPBE": -0.68}, "top": {"HSE06": 1.23, "HISS": 1.29, "r²SCAN": 1.03, "r²SCAN+rVV10": 0.83, "RPBE": 1.55}, "end": {"HSE06": -0.18, "HISS": -0.27, "r²SCAN": -0.41, "r²SCAN+rVV10": -0.6, "RPBE": 0.25}}, "agreement_of_the_functionals": {"spread_of_the_barrier": "0.36 eV, or 15% of HSE06's barrier", "all_give_the_reaction_energy_one_sign": true}, "paths": {"HSE06": {"distance_along_it_angstrom": [0.0, 1.45, 3.09, 4.64, 5.93, 7.92, 9.86], "uncorrected_energy_eV": [0.0, 0.14, 0.72, 1.49, 2.39, 0.97, 0.98], "lengths_angstrom": {"Si4–H290": [1.5, 1.49, 1.49, 1.5, 1.72, 2.3, 2.76], "Si4–O291": [4.05, 3.81, 3.48, 2.09, 1.77, 1.65, 1.65], "Hf266–O291": [2.24, 2.26, 2.85, 3.84, 3.92, 4.14, 4.18], "H290–H293": [3.11, 2.57, 1.91, 2.13, 1.1, 0.75, 0.74], "O291–H293": [0.97, 0.96, 0.96, 0.96, 1.15, 2.23, 2.21]}}, "r²SCAN": {"distance_along_it_angstrom": [0.0, 1.36, 2.4, 3.97, 5.67, 7.56, 9.51], "uncorrected_energy_eV": [0.0, 0.12, 0.35, 1.23, 2.4, 0.96, 0.95], "lengths_angstrom": {"Si4–H290": [1.5, 1.49, 1.49, 1.49, 1.72, 2.3, 2.8], "Si4–O291": [4.04, 3.86, 3.68, 2.78, 1.79, 1.65, 1.65], "Hf266–O291": [2.24, 2.26, 2.37, 3.61, 3.93, 4.09, 4.19], "H290–H293": [3.1, 2.7, 2.18, 2.01, 1.1, 0.75, 0.74], "O291–H293": [0.97, 0.97, 0.97, 0.96, 1.16, 2.21, 2.2]}}}, "hydrogen's_vibrations_in_r²SCAN": {"moving_atoms_with_all_others_held": ["H290", "H293"], "harmonic_modes_per_cm": {"start": [519, 626, 772, 1135, 2065, 3509], "top": ["1362i", 455, 977, 1131, 1699, 1929], "end": [325, 350, 423, 549, 613, 4354]}, "zero_point_energy_to_add_eV": {"barrier": {"H": -0.151, "D": -0.107}, "reverse_barrier": {"H": -0.026, "D": -0.019}, "reaction_energy": {"H": -0.125, "D": -0.088}}}, "rates": {"about": "Estimates as (kT/h) exp(−barrier/kT), with any zero-point term above, and with no entropy or tunnelling. They are for atoms that already lie as at that end, so the supply of a reactant isn't in them. A barrier under 0.15 eV has none, nor has a path with no top between its ends, or an end that is held or that lies over a dip. The isotope ratio is from the harmonic partition functions of the modes above. An error of 0.1 eV is a factor of 18 at 125 °C, and of 6 at 400 °C.", "forward at 125 °C": {"log10_per_second": {"HSE06": -15.4, "HISS": -18.0, "r²SCAN": -15.4, "r²SCAN+rVV10": -15.7, "RPBE": -13.4}, "spread_in_decades": 4.6, "rate_over_that_with_D_for_every_moving_H": 4.1}, "forward at 400 °C": {"log10_per_second": {"HSE06": -3.6, "HISS": -5.1, "r²SCAN": -3.6, "r²SCAN+rVV10": -3.8, "RPBE": -2.4}, "spread_in_decades": 2.7, "rate_over_that_with_D_for_every_moving_H": 2.5}, "reverse at 125 °C": {"log10_per_second": {"HSE06": -4.6, "HISS": -6.5, "r²SCAN": -4.9, "r²SCAN+rVV10": -4.9, "RPBE": -3.2}, "spread_in_decades": 3.3, "rate_over_that_with_D_for_every_moving_H": 2.2}, "reverse at 400 °C": {"log10_per_second": {"HSE06": 2.8, "HISS": 1.7, "r²SCAN": 2.6, "r²SCAN+rVV10": 2.6, "RPBE": 3.6}, "spread_in_decades": 1.9, "rate_over_that_with_D_for_every_moving_H": 2.0}}, "electrons_in_HSE06": {"gap of Si₀.₅Ge₀.₅, eV": 0.74, "start": {"iao_charges": {"H290": -0.16, "O291": -0.69, "H292": 0.43, "H293": 0.42, "Si4": 0.73}}, "top": {"iao_charges": {"H290": -0.23, "O291": -0.76, "H292": 0.4, "H293": 0.34, "Si4": 0.94}}, "end": {"iao_charges": {"H290": -0.05, "O291": -0.85, "H292": 0.4, "H293": 0.06, "Si4": 1.1}}}, "ends_in_HSE06": {"start": [{"atom": "H290", "bonds_angstrom": {"Si4": 1.499}}, {"atom": "O291", "bonds_angstrom": {"H292": 0.965, "H293": 0.97, "Hf266": 2.242}, "bond_angles_degrees": [109.9, 123.2, 123.8]}, {"atom": "H292", "bonds_angstrom": {"O291": 0.965}}, {"atom": "H293", "bonds_angstrom": {"O291": 0.97}}, {"atom": "Si4", "bonds_angstrom": {"H290": 1.499, "O110": 1.631, "Si10": 2.325, "Ge15": 2.367}, "bond_angles_degrees": [104.7, 104.9, 107.3, 111.9, 113.4, 113.8]}], "end": [{"atom": "H290", "bonds_angstrom": {"H293": 0.745}}, {"atom": "O291", "bonds_angstrom": {"H292": 0.969, "Si4": 1.646}, "bond_angles_degrees": [108.2]}, {"atom": "H292", "bonds_angstrom": {"O291": 0.969}}, {"atom": "H293", "bonds_angstrom": {"H290": 0.745}}, {"atom": "Si4", "bonds_angstrom": {"O110": 1.619, "O291": 1.646, "Si10": 2.342, "Ge15": 2.382}, "bond_angles_degrees": [100.2, 102.6, 103.7, 110.8, 115.7, 120.5]}]}, "near_atoms_in_HSE06_angstrom": {"start": {"H293": [0.38, -0.19, -2.73], "H290": [-0.24, -0.29, 0.32], "O291": [-0.48, -0.54, -2.44], "Si4": [-0.84, -0.84, 1.58], "H292": [-0.54, -0.51, -1.48], "O152": [0.29, 2.56, -1.25], "O115": [2.23, 1.8, 0.3], "O110": [-1.95, -1.96, 1.14], "Si185": [1.91, 2.27, -1.2], "O199": [2.35, 1.07, -2.2], "Ge15": [0.75, -2.05, 2.85], "Si10": [-2.03, 0.72, 2.82], "O155": [-2.55, -2.27, -1.91], "Si5": [2.64, 2.43, 1.76], "Si228": [-0.8, 3.78, -1.38], "O109": [-1.99, 3.36, 1.34], "Si1": [-3.25, 2.36, 1.59], "Si13": [0.79, 3.37, 2.87], "O194": [-2.42, 3.52, -1.42], "Hf266": [-1.79, -1.84, -3.71], "O192": [0.72, -2.37, -4.15], "Si3": [-2.9, -3.22, 1.55], "Si18": [-0.6, 2.0, 4.23], "O134": [1.6, 0.02, -4.36], "O267": [-1.69, 2.13, -3.91], "Si2": [-0.81, 4.47, 1.48], "Si211": [2.55, 1.24, -3.83], "O112": [-0.47, 4.77, -0.12], "O187": [-2.81, -0.03, -4.11], "Si203": [-3.51, -3.45, -1.32], "O210": [1.94, 2.69, -4.13], "Si166": [1.9, -1.48, -4.9], "Ge19": [-3.32, -0.75, 4.21], "O145": [-1.15, -3.86, -3.78], "O219": [-1.43, -1.34, -5.8]}, "top, those over 0.1 Å from the start": {"H293": [0.0, 0.0, 0.0], "H290": [0.44, 0.25, 0.98], "O291": [-1.01, -0.49, -0.28], "Si4": [-0.87, -0.77, 1.47], "H292": [-1.4, -1.18, -0.88], "O110": [-2.03, -1.95, 1.39], "Ge15": [0.69, -2.05, 2.76], "O155": [-2.34, -2.21, -1.9], "Hf266": [-1.79, -1.91, -3.86], "O192": [0.63, -2.26, -4.03], "O134": [1.59, 0.1, -4.45], "O187": [-2.64, -0.02, -4.07], "Si203": [-3.37, -3.37, -1.31]}, "end, those over 0.1 Å from the start": {"H293": [-0.14, 1.5, 0.59], "H290": [-0.19, 1.74, 1.29], "O291": [-0.5, -0.58, -0.06], "Si4": [-0.92, -0.91, 1.49], "H292": [-1.05, -1.12, -0.65], "O152": [0.36, 2.62, -1.32], "O110": [-2.1, -2.01, 1.31], "O155": [-2.36, -2.25, -1.89], "O109": [-2.07, 3.43, 1.36], "Hf266": [-1.79, -1.91, -3.81], "O192": [0.64, -2.27, -4.01], "Si3": [-3.0, -3.32, 1.62], "O134": [1.6, 0.09, -4.45], "O187": [-2.64, -0.02, -4.06], "Si203": [-3.39, -3.41, -1.31]}}, "other_routes_in_r²SCAN": ["Its top lies 0.00 eV over the given one's.", "Its top lies 0.01 eV over the given one's."], "run_times": ["r²SCAN relaxation in our DFT code (289 atoms): 192 s on 16 vCPUs (AMD EPYC).", "r²SCAN single point with a search for lower states in our DFT code, 4 runs (289 to 292 atoms): 270 to 412 s each on 32 vCPUs (AMD EPYC, Intel Xeon).", "sketches of the reaction's routes from a model of springs: 6 s on 2 vCPUs (AMD EPYC).", "searches for saddles and their ends with a learned potential, and not DFT (292 atoms): 95 s on one shared H100.", "r²SCAN single point in our DFT code, 4 runs (292 atoms): 133 to 187 s each on 16 vCPUs (AMD EPYC 9755, Intel Xeon).", "r²SCAN relaxation of a reaction's end in our DFT code, 8 runs (292 atoms): 388 to 1,093 s each on 16 vCPUs (AMD EPYC, Intel Xeon).", "r²SCAN elastic band in our DFT code, 3 runs (292 atoms): 1,767 to 2,063 s each on 32 vCPUs (AMD EPYC).", "HSE06 relaxation in our DFT code (289 atoms): 46 s on one H200.", "HSE06 single point with a search for lower states in our DFT code (289 atoms): 80 s on one H200.", "HSE06 relaxation of a reaction's end in our DFT code, 2 runs (292 atoms): 964 to 1,063 s each on 32 vCPUs (AMD EPYC 9755, Intel Xeon).", "HSE06 elastic band in our DFT code (292 atoms): 242 s on one H100.", "HSE06 single point with a search for lower states in our DFT code, 3 runs (292 atoms): 84 to 85 s each on one H100.", "HISS single point with a search for lower states in our DFT code, 3 runs (292 atoms): 101 to 107 s each on one H100.", "HISS single point with a search for lower states in our DFT code (289 atoms): 98 s on one H200.", "RPBE single point with a search for lower states in our DFT code, 4 runs (289 to 292 atoms): 143 to 175 s each on 32 vCPUs (AMD EPYC, Intel Xeon).", "r²SCAN+rVV10 single point with a search for lower states in our DFT code, 4 runs (289 to 292 atoms): 162 to 339 s each on 32 vCPUs (AMD EPYC, Intel Xeon).", "r²SCAN displacements of hydrogen in our DFT code, 3 runs (292 atoms): 590 to 1,047 s each on 16 vCPUs (AMD EPYC, Intel Xeon)."]}